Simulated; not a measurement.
{"formula": "CuAlS2", "space_group": "I-42d", "property": "point defect", "of": {"defect": "S on Al's site"}, "method": {"name": "r²SCAN supercell at one k-point, searched from several starting structures in PBEsol, corrected for its size, and set against HSE06's band edges", "program": "VASP 6.6.1, with our DFT code for the band edges and the permittivity, and pydefect 0.10.1 for the correction", "known_error": "This sort of defect wasn't checked systematically, but donors' levels deeper than 0.1 eV were 0.4 eV from measured ones on average, and anion vacancies' 0.6 eV; formation energies were 0.5 eV off for Schottky and Frenkel pairs, nearly all in halides, and a like calculation of neutral oxygen vacancies was 0.8 eV off."}, "notes": ["Charges from +3 to −3 were calculated, in a supercell of 48 atoms whose images lie 9.9 Å apart. There, at one mean-value k-point, away from Γ, VASP relaxed 26 defect structures with PBEsol, and then, with r²SCAN, the best at each charge that the defect held. A relaxation stops, often at its first step in the second functional, once it is predicted to gain under 4 meV more in the first or 8 meV in the second, and that gain is counted. One that runs out of steps may have up to 50 meV left. The size correction (after Kumagai and Oba) uses a static permittivity of 7.8 to 8.1 by axis.", "The remaining notes are on the crystal's structure and ground state.", "r²SCAN puts Cu's and Ag's filled d levels too high, so such a compound's gap is typically 0.6 to 1.1 eV too narrow, and can close."], "caution": "Some of these results are doubtful; see the notes after them.", "structure": {"cell": {"a": 5.294, "c": 10.478}, "sites": [["Cu", "4a", 0, 0, 0], ["Al", "4b", 0, 0, 0.5], ["S", "8d", 0.2568, 0.25, 0.125]], "relaxed_in": "r²SCAN", "starting_structure": "a measured one from the Crystallography Open Database"}, "values": {"host_band_gap_eV": 3.16, "stable_charges": null, "transition_levels": [{"charges": "+1/0", "above_valence_band_eV": null, "below_conduction_band_eV": null}, {"charges": "0/-1", "above_valence_band_eV": null, "below_conduction_band_eV": null}, {"charges": "-1/-2", "above_valence_band_eV": null, "below_conduction_band_eV": null}, {"charges": "-2/-3", "above_valence_band_eV": null, "below_conduction_band_eV": null}], "formation_energy_with_fermi_level_at_valence_band_top_eV": {"+1": null, "0": null, "-1": null, "-2": null, "-3": 7.86}, "formation_energy_with_fermi_level_in_mid_gap_eV": null, "growth_for_these_energies": {"favours_the_defect": "most", "chemical_potentials_from_elements_at_0_K_eV": {"S": 0.0, "Al": -3.27}, "in_equilibrium_with": ["elemental S", "solid Cu₃AlS₄ from our own calculations"]}, "opposite_growth": {"chemical_potentials_from_elements_at_0_K_eV": {"S": -1.47, "Al": -0.95}, "in_equilibrium_with": ["elemental Cu", "solid CuAl₅S₈ from the Materials Project"], "adds_to_formation_energy_eV": 3.79}, "unpaired_electrons": {"+1": 0, "0": 1, "-1": 0, "-2": 1, "-3": 0}}, "ground_state": {"method": "r²SCAN", "program": "our DFT code", "energy_above_hull_meV_per_atom": 0, "magnetic_order": "none"}, "notes_on_the_results": {"notes": ["Aligned by the mean electrostatic potential, HSE06's valence-band top lies 0.82 eV below r²SCAN's, and its conduction-band bottom 0.04 eV above r²SCAN's, whose gap is 2.29 eV with the supercell's settings. Unless it is said below, a deep level stays put while those edges move, so its depth changes by that edge's shift.", "At a charge of +1, it has 3 S at 2.19 to 2.41 Å, where Al had 4 S at 2.26 Å, and lies 0.8 Å off the site. At a charge of 0, with one unpaired electron and 58% of the atoms' spin on two S and two Cu, it has 3 S at 2.19 to 2.42 Å, where Al had 4 S at 2.26 Å, and lies 0.7 Å off the site. At a charge of −1, it has 3 S at 2.12 to 2.56 Å, where Al had 4 S at 2.26 Å, and lies 1.0 Å off the site. At a charge of −2, with one unpaired electron and 41% of the atoms' spin on two S, it has 1 S at 2.11 Å and 1 Al at 2.34 Å, where Al had 4 S at 2.26 Å, and lies 1.3 Å off the site, and one S atom has moved 0.8 Å away from the defect's site. At a charge of −3, it has 2 S at 2.30 to 2.43 Å and 2 Al at 2.47 to 2.57 Å, where Al had 4 S at 2.26 Å, and lies 1.3 Å off the site.", "The following capture's numbers are only for information, and aren't settled, since the energy of one of its two charges isn't. At a charge of −2 the defect can capture a hole from the valence-band top, which frees 1.82 eV. The energy that the atoms then give to phonons is uncertain, since before they move the captured carrier may lie partly in a band, so it isn't given, and nor is what follows from it. Any error in HSE06's gap passes into these energies.", "This method gives each carrier all of its band edge's move from r²SCAN to HSE06, or none of it, though a carrier may really take a part. Carriers that several atoms near the defect share are given none, which may leave the calculated state too low at a charge of +2, +1, 0, −1 and −2. Carriers in a wide orbital are given all of it, which raises the calculated state by 0.8 eV at a charge of +2, and may be too much. So the energy at a charge of +2, +1, 0, −1 or −2 turns on that, and isn't settled. That leaves the list of stable charges, the formation energy in mid-gap and the levels (+1/0), (0/−1), (−1/−2) and (−2/−3) unsettled.", "These further numbers aren't settled. At a charge of 0 the search for a trapped hole found one that is bound by 0.91 eV, but only 23% of it lies on its leading atom. The distortion that traps the hole costs 0.18 eV, so that its light would peak at 2.07 eV.", "These numbers aren't settled, and are only for information. The charges that came out stable are +1, 0, −1, −2 and −3. With the Fermi level at the valence-band top, the formation energy came out at 2.19 eV at a charge of +2, 1.59 eV at +1, 2.20 eV at 0, 3.51 eV at −1 and 5.33 eV at −2. Counted from the valence-band top, the runs put the level (+1/0) at 0.60 eV, the level (0/−1) at 1.31 eV, the level (−1/−2) at 1.81 eV and the level (−2/−3) at 2.53 eV. In mid-gap the formation energy came out at 1.93 eV.", "With the Fermi level less than 0.54 eV below the conduction-band bottom its energy is below zero, so it would form until it had pushed the Fermi level back.", "The size correction reaches 2.2 eV, so the energy at a charge of −3 is less sure. Only the nearest neighbours are listed, so longer bonds may be left out. HSE06 often makes so wide a gap too narrow, by a few tenths of an eV or, in the widest, by over 2 eV, so levels may lie further from one edge or both than is given, and one just inside the true gap may be missed. The edges' error also passes into the formation energies of charged states, and of those with a shallow or localised carrier."]}, "run_times": {"this_property": ["Our DFT code, r²SCAN single point (8 atoms, 75 k-points): 2 s on 4 vCPUs (AMD EPYC).", "Our DFT code, HSE06 single point with band energies (8 atoms, 75 k-points, bands at 2 k-points): 17 s on 16 vCPUs (AMD EPYC).", "Our DFT code, r²SCAN single point with band energies (8 atoms, 147 k-points, bands at 4 k-points): 3 s on 4 vCPUs (AMD EPYC).", "Our DFT code, r²SCAN DFPT Γ-point phonons, permittivity and Born charges with their ground state (8 atoms, 5×5×5 k-mesh, 6×6×6 k-mesh for the field's response in a reduced basis): 66 s on 16 vCPUs (AMD EPYC).", "pydefect, finite-size charge corrections, 36 runs: 2 to 3 s each on 4 vCPUs (Intel Xeon), summing to 75 s.", "Its runs, timed or not, include those on the perfect crystal, and any on an element, but not those behind its hull of competing phases."]}}